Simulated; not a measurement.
{"formula": "RhIrZnSn", "space_group": "F-43m", "property": "optical response and colour of a metal", "method": {"name": "r²SCAN", "program": "dft", "known_error": "In our tests on 21 metals, its reflectance near 633 nm missed the measured one by 4 percentage points in the median, but by 19 to 28 in copper, TiN and AuAl₂, and in an earlier test by 38 in VN."}, "notes": ["The spectrum is that of independent particles, without local fields or spin–orbit coupling. The free electrons' damping isn't calculated, but taken as 0.1 eV. The transitions between bands are smeared by 0.1 eV, and their lifetimes, which would smooth peaks and dips, are left out.", "A reflectance is a flat surface's at normal incidence, and the colour is that of its mirror reflection in daylight. They and ε are means over polarisations. The film is free-standing and has that mean ε, and the sunlight is AM1.5G. The sphere is far smaller than the wavelength, and a value for a range is a mean over photon energy. The dip is the lowest clear local minimum from 390 to 750 nm, and its place is only rough.", "The lowest plasmon is taken as the first energy at which ε₁ rises through zero with an ε₂ under 2, or under 5 if that zero is sharp. The strongest peak of energy loss can lie far higher. Over 8 eV ε₁ often grazes zero, so the plasmon can be many eV wide, and another zero could have counted. Its energy hasn't been tested against measurement."], "values": {"unscreened_plasma_energy_of_free_electrons_eV": 4.97, "lowest_plasmon_eV": 18.27, "interband_onset_eV": null, "reflectance_percent": {"450 nm": 45, "550 nm": 49, "633 nm": 46, "650 nm": 46}, "permittivity_at_633_nm": {"ε1": 4.7, "ε2": 16}, "dip_in_reflectance": {"wavelength_nm": 660, "reflectance_percent": 45}, "interband_ε2": {"0.5 eV": 23, "0.75 eV": 25, "1 eV": 22, "1.25 eV": 20, "1.5 eV": 18, "2 eV": 16, "3 eV": 12, "5 eV": 5.6}, "colour_CIELAB": {"L*": 75, "a*": -4, "b*": 4, "C*": 6}, "sunlight_absorbed_by_an_opaque_piece_percent": 46, "daylight_through_a_10_nm_film_percent": 26, "absorption_of_a_small_sphere_in_water_um2_per_um3": {"400 to 700 nm": 16, "700 to 1350 nm": 7.3}, "mean_interband_ε2_from_800_to_2500_nm": 22}, "structure": {"cell": {"a": 6.229}, "sites": [["Rh", "4a", 0, 0, 0], ["Ir", "4b", 0.5, 0.5, 0.5], ["Zn", "4c", 0.25, 0.25, 0.25], ["Sn", "4d", 0.75, 0.75, 0.75]], "relaxed_in": "r²SCAN", "starting_structure": "a calculated one from the Alexandria database"}, "ground_state": {"method": "r²SCAN", "program": "dft", "energy_above_hull_meV_per_atom": 46, "magnetic_order": "none"}, "notes_on_the_results": {"notes": ["The mean ε₁ first rises through zero at 1.63 eV, but with an ε₂ of 16 that is too damped to count as a plasmon. The lowest zero that is sharp, or has little loss, is the plasmon at 18.27 eV.", "The mean ε₂ of the transitions between bands is already over 1 at 0.3 eV, the lowest energy that is looked at, so no onset is given. A clear window, in which it stays under 1 just above the plasmon, is looked for only where the plasmon lies under 5 eV.", "Between 0.5 and 5 eV, a small sphere of it in water absorbs with its most prominent peak at 4.25 eV, where its cross-section for each volume is 49 μm² per μm³ and ε is 0.66 + 6.7i. The sphere's plasmon needs ε₁ near −3.5 and a small ε₂."]}, "run_times": {"this_property": ["r²SCAN single point with independent-particle optics (4 atoms, 1,024 k-points, 61 bands, k·p interpolation between the k-points): 38 s on 4 vCPUs (AMD EPYC)."]}}